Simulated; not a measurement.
{"formula": "Rh3CuIn4", "space_group": "I4/mmm", "property": "orbital make-up of the electronic states", "method": {"name": "r²SCAN, with Löwdin's projections of the states", "program": "our DFT code", "known_error": "In our tests on 61 crystals, our DFT code and VASP agreed within 0.05 eV on a centre and 1 point on a share nine times in ten, but another choice of orbitals often changes a share by 10 to 60% of itself, and typically moves a centre by 0.1 eV, or by 0.3 for an early metal's d and 0.7 for a metal's p."}, "notes": ["Our DFT code projects the states on free atoms' orbitals, made orthogonal by Löwdin's method, and our own script averages over energy, so counts and shares are approximate.", "A shell's centre is the mean energy of the middle 80% of its filled states, over all its element's atoms, and its marks are the means around their 10% and 90% points. Its count includes its share of the bonds, so a formally empty shell has one too.", "Energies are from the Fermi level, and states are counted down to −12 eV, or −17 for In 5s and In 5p. A shell may have gaps between its marks, so its centre is a mean and needn't be a level. Weight in a distant band can pull a mark far out, and the centre too.", "Densities of states are of both spins, and are converged to about 5%, except beside narrow peaks and in dips. Those at the Fermi level are averaged over about 0.1 eV, so beside a steep edge they take in its tail.", "The rest of the states lies in shells that aren't named, such as most elements' outer s, or in no orbital, as between the atoms. Most metals' empty p shells aren't projected on, so their neighbours' counts and shares take in part of that weight.", "These states are calculated without spin–orbit coupling, which would split In 5p."], "structure": {"cell": {"a": 4.398, "c": 13.67}, "sites": [["Rh", "2a", 0, 0, 0], ["Rh", "4e", 0, 0, 0.2459], ["Cu", "2b", 0, 0, 0.5], ["In", "8g", 0, 0.5, 0.1258]], "relaxed_in": "r²SCAN", "starting_structure": "a calculated one from the Alexandria database"}, "values": {"filled_shells": {"Rh 4d": {"electrons_per_atom": 8.5, "centre_eV": -2.44, "lower_mark_eV": -4.4, "upper_mark_eV": -1.1}, "Cu 3d": {"electrons_per_atom": 9.8, "centre_eV": -3.44, "lower_mark_eV": -4.2, "upper_mark_eV": -2.5}, "In 5s": {"electrons_per_atom": 1.0, "centre_eV": -6.89, "lower_mark_eV": -9.3, "upper_mark_eV": -3.8}, "In 5p": {"electrons_per_atom": 2.1, "centre_eV": -4.12, "lower_mark_eV": -7.9, "upper_mark_eV": -1.0}}, "states_at_the_fermi_level_per_eV_per_atom": 0.42, "mean_states_per_eV_per_atom_in_ranges_from_the_fermi_level": {"−1.5 to 0 eV": 0.53, "−0.3 to 0 eV": 0.44, "0 to 0.3 eV": 0.42, "0 to 1.5 eV": 0.35}, "shares_at_the_fermi_level_percent": {"Rh 4d": 54, "In 5p": 29, "In 5s": 5, "Cu 3d": 3, "the rest": 9}, "states_at_the_fermi_level_per_eV_per_atom_of_its_element": {"Rh 4d": 0.62, "Cu 3d": 0.11, "In 5s": 0.043, "In 5p": 0.24}}, "ground_state": {"method": "r²SCAN", "program": "our DFT code", "energy_above_hull_meV_per_atom": 77, "magnetic_order": "none"}, "notes_on_the_results": {"notes": ["Within 1.5 eV of the Fermi level the density of states, per eV and atom and averaged over about 0.1 eV, is highest (1.40) at the lower end of that range. Within 1.5 eV of the Fermi level it is lowest (0.24) at the upper end of that range."]}, "run_times": {"this_property": ["Our DFT code, r²SCAN single point with density of states (8 atoms, 9×9×9 k-mesh, 16×16×16 k-mesh for the density of states): 25 s on 16 vCPUs (Intel Xeon)."]}}